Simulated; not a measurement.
{"material": "amorphous SiO₂/largely crystalline HfO₂ with an oxide layer of 50% Ca and 50% Mg, at 10.9×10¹⁴ cations/cm²", "family": "thinner and thicker dipole layers between amorphous silica and largely crystalline hafnia", "design": {"dopant": "Ca", "codopant": "Mg", "share": 50, "cations": 12}, "added_cations_1e14_per_cm2": {"Ca": 5.44, "Mg": 5.44}, "method": "Learned potentials made this structure. NEP89 quenched the two films, and PET-MAD relaxed them, and then, with every mass set to 25 u, melted the middle of the stack at 5000 K, held it at 3200 K for 4.5 ps, cooled it to 1400 K in 9 ps and then to 100 K, and relaxed it. r²SCAN at 500 eV (PAW, Γ point, dipole correction) then relaxed it for up to 12 steps, towards 0.12 eV/Å. Atoms tagged 0 stayed where the potentials put them, and those tagged 2 moved as one body. The undoped stacks' and crystalline oxides' values were calculated beforehand in the DFT code, with the same PAW files. A threshold shift is the vacuum step of a blank, which is the same stack with a layer of HfO₂, less this stack's. The blank's layer has as many cations as this one. What HSE06 adds to the blank is taken from a blank with eight. No cell was tested for whether bonds still join the silica to the hafnia.", "check_against_measurements": "At this dose the method failed its check. With La, Al and Y, mean shifts from the blank were 0.37 V off, where predicting no shift gives 0.29, though the three came out in the measured order. From the stack with no layer, which wasn't the check's zero, they were 0.20 V off. The measured values were interpolated or scaled from other doses, and the other elements and quantities are unchecked at this one. No measured shift was compared for Ca. Measured with Mg alone, in other stacks: −0.2 V (Ritzenthaler et al., ICICDT 2015) and −0.5 V (Sato et al., VLSI Symposium 2008), both at unknown doses.", "limits": "There is no silicon channel, gate metal or fixed charge, and the layer was put at the interface by hand. The potentials have no explicit long-range electrostatics. PET-MAD's energies favour large dipoles more than r²SCAN's do, so it probably exaggerates differences between layers. The slab's free faces can set its gap. The melt's height is fixed by an assumed volume for each oxide, which the added thickness mostly repeats.", "note": "This is one small glass. Its step scatters from glass to glass by 0.6 to 1.2 V, depending on the layer, so only the mean of many is a prediction. A state's shares are as the DFT code divides it among the atoms, and another division would give other shares.", "zero_of_the_shifts": "The blank only adds HfO₂ to HfO₂, which should shift nothing, yet its vacuum step lies 0.41 ± 0.05 V from that of the stack with no layer, for an unknown cause. So the zero of these shifts is unsure by about that much, and those from the blank were mostly more negative than the measured ones.", "threshold_shift_of_all_cells_V": {"mean": -1.0, "standard_error": 0.08, "cells": 127, "mean_from_the_stack_with_no_layer": -0.579}, "r2SCAN": {"vacuum_step_hafnia_less_silica_eV": -1.517, "slab_gap_eV": 3.85, "highest_filled_state_shares": {"O": 0.94, "Si": 0.05, "Hf": 0.0, "Mg": 0.01, "Ca": 0.0}, "lowest_empty_state_shares": {"O": 0.39, "Si": 0.0, "Hf": 0.6, "Mg": 0.0, "Ca": 0.0}, "threshold_shift_V": 0.079, "largest_force_left_eV_per_angstrom": 0.07, "dopants": {"Ca": {"effective_coordination_number": 5.39, "oxygen_bond_angstrom": 2.392, "share_of_its_oxygens_on_Si": 0.52, "share_of_its_oxygens_on_Hf": 0.68}, "Mg": {"effective_coordination_number": 4.02, "oxygen_bond_angstrom": 2.018, "share_of_its_oxygens_on_Si": 0.95, "share_of_its_oxygens_on_Hf": 0.11}}, "Si_O_Si_bridges": 36, "oxygens_on_one_Si": 24, "O_O_bonds": 0}, "structure_from_the_learned_potentials": {"cell_angstrom": [10.5, 10.5, 29.0], "elements": "O Si Si O O Si Si O O Si O O O O O O Si Si O O O O O Si O O O O O Si O O Si Si Si O O O O O Si O Si O O Si O Si O O O O O O Si Si Si O Si O Si O O O O O Si Si Si O O O O O Hf O O O O O Hf O Hf O Hf O O O O Hf O O O O O Hf O Hf Hf O Hf O O Hf Hf O O O O Hf O O Hf O O Hf Hf O Hf Hf O Hf Hf O O O Hf O O O O Hf O Hf O O Hf Hf O O O O O O Mg O O O Ca O O O Ca Mg O O Ca Mg Ca Mg Mg O O Mg O Ca Ca O", "tags": "100010010110110111110011000011111010011100101100100110011100101100100111222212212121221211222221122221211212112212211212111111212112211222111111111111111111111111111111", "positions_angstrom": [[0.83, 3.429, 11.601], [0.858, 0.258, 6.542], [0.683, 7.931, 6.194], [0.767, 7.976, 7.825], [6.373, 3.237, 13.512], [5.648, 7.048, 6.449], [1.409, 3.101, 6.608], [0.961, 6.62, 18.034], [6.904, 7.275, 5.397], [3.208, 1.044, 11.708], [6.816, 10.443, 12.016], [8.52, 2.298, 8.07], [3.565, 2.134, 12.799], [4.432, 0.257, 10.898], [2.857, 6.079, 7.914], [2.233, 10.408, 12.27], [2.18, 6.985, 16.947], [7.704, 3.494, 14.42], [7.94, 5.151, 14.313], [2.22, 8.972, 9.778], [10.346, 3.455, 6.349], [1.143, 9.414, 5.66], [2.333, 1.668, 10.413], [9.762, 9.209, 11.357], [4.306, 6.373, 5.793], [8.108, 4.556, 6.848], [7.948, 8.412, 7.481], [8.141, 2.042, 5.597], [9.653, 5.638, 11.34], [7.668, 2.595, 9.462], [7.095, 5.915, 11.563], [1.451, 5.595, 10.202], [3.875, 6.738, 12.129], [8.178, 8.204, 5.861], [6.066, 0.18, 10.63], [1.36, 10.481, 8.065], [1.685, 6.778, 5.667], [3.898, 1.517, 8.383], [6.181, 9.5, 9.46], [1.641, 9.462, 14.553], [8.206, 0.493, 6.15], [6.148, 6.028, 7.597], [0.627, 5.041, 11.513], [6.993, 0.261, 7.245], [2.791, 7.795, 12.736], [1.782, 9.032, 12.997], [1.627, 2.932, 8.194], [8.802, 3.104, 6.674], [10.068, 9.412, 9.76], [5.395, 8.51, 7.178], [6.852, 3.969, 9.1], [8.687, 2.534, 10.708], [3.835, 6.517, 10.494], [9.749, 0.4, 6.665], [2.838, 5.842, 6.32], [2.956, 2.566, 9.088], [8.35, 6.407, 10.78], [8.566, 8.047, 11.288], [6.639, 9.308, 7.914], [1.596, 1.596, 5.974], [1.482, 3.247, 16.216], [2.412, 4.269, 6.035], [5.253, 7.174, 12.81], [6.518, 1.523, 9.863], [9.667, 7.594, 5.671], [8.064, 9.692, 5.156], [2.916, 5.585, 9.504], [0.899, 9.18, 8.916], [7.376, 5.182, 8.166], [8.275, 6.149, 9.152], [1.141, 5.424, 12.997], [3.5, 4.036, 9.561], [4.556, 6.515, 22.033], [4.226, 8.264, 23.844], [3.077, 10.015, 23.418], [7.034, 4.765, 23.798], [6.157, 6.201, 18.02], [9.479, 8.268, 23.841], [7.077, 10.018, 21.838], [2.17, 3.342, 17.71], [0.413, 1.265, 22.312], [0.733, 8.45, 20.196], [5.67, 4.764, 22.319], [6.031, 8.176, 20.21], [3.08, 3.014, 23.416], [1.782, 4.77, 23.794], [3.022, 1.521, 19.737], [7.083, 6.509, 21.836], [0.996, 1.682, 15.999], [6.787, 9.939, 19.489], [4.553, 3.015, 22.025], [4.552, 10.017, 22.033], [9.804, 6.518, 22.028], [1.781, 1.265, 23.784], [9.478, 4.77, 23.844], [2.654, 9.773, 19.919], [1.506, 10.217, 18.346], [8.333, 6.515, 23.421], [5.668, 1.267, 22.323], [9.476, 1.261, 23.84], [8.331, 3.016, 23.426], [3.12, 4.666, 19.882], [1.828, 3.019, 21.832], [1.41, 2.891, 19.602], [6.827, 5.624, 16.079], [7.083, 3.015, 21.84], [6.846, 9.597, 17.502], [9.804, 3.019, 22.036], [0.46, 1.182, 20.239], [10.047, 9.837, 19.136], [9.797, 10.015, 22.023], [7.037, 8.264, 23.79], [2.102, 6.402, 19.802], [1.828, 10.012, 21.831], [1.832, 6.514, 21.831], [4.442, 1.409, 18.436], [7.278, 6.583, 19.745], [4.222, 1.269, 23.844], [8.351, 8.381, 16.595], [3.08, 6.514, 23.419], [4.515, 9.951, 18.895], [1.936, 10.357, 16.321], [4.668, 4.828, 18.634], [8.81, 6.338, 16.888], [5.151, 3.161, 17.749], [9.784, 9.823, 17.118], [0.418, 4.769, 22.317], [0.577, 4.834, 20.056], [1.784, 8.267, 23.788], [3.678, 0.841, 16.549], [8.502, 8.28, 19.184], [8.331, 10.014, 23.42], [7.034, 1.269, 23.799], [10.012, 5.028, 18.076], [3.414, 6.247, 17.758], [4.224, 4.761, 23.839], [0.417, 8.268, 22.313], [5.666, 8.266, 22.32], [3.307, 7.93, 19.913], [5.965, 1.308, 19.921], [5.885, 4.952, 20.207], [8.488, 0.542, 19.401], [8.906, 8.292, 14.756], [2.727, 8.495, 16.86], [3.437, 10.278, 9.092], [6.568, 7.554, 15.721], [9.597, 0.238, 11.85], [8.473, 5.041, 19.312], [7.11, 8.235, 13.223], [10.066, 3.015, 18.481], [8.772, 2.34, 14.062], [7.444, 3.413, 16.059], [4.96, 8.227, 17.433], [8.118, 1.444, 12.383], [1.813, 6.434, 15.522], [0.384, 8.524, 12.318], [8.095, 2.752, 19.851], [5.926, 5.129, 12.835], [4.694, 2.719, 15.089], [3.273, 5.516, 14.693], [0.041, 1.833, 10.926], [5.057, 5.073, 15.426], [3.773, 5.193, 12.79], [2.331, 3.685, 12.944], [0.126, 4.191, 16.202], [9.28, 1.849, 16.394], [10.169, 6.25, 14.511], [2.533, 3.646, 15.025]]}, "structure_after_r2SCAN": {"cell_angstrom": [10.5, 10.5, 29.0], "elements": "O Si Si O O Si Si O O Si O O O O O O Si Si O O O O O Si O O O O O Si O O Si Si Si O O O O O Si O Si O O Si O Si O O O O O O Si Si Si O Si O Si O O O O O Si Si Si O O O O O Hf O O O O O Hf O Hf O Hf O O O O Hf O O O O O Hf O Hf Hf O Hf O O Hf Hf O O O O Hf O O Hf O O Hf Hf O Hf Hf O Hf Hf O O O Hf O O O O Hf O Hf O O Hf Hf O O O O O O Mg O O O Ca O O O Ca Mg O O Ca Mg Ca Mg Mg O O Mg O Ca Ca O", "tags": "100010010110110111110011000011111010011100101100100110011100101100100111222212212121221211222221122221211212112212211212111111212112211222111111111111111111111111111111", "positions_angstrom": [[0.764, 3.433, 11.427], [0.858, 0.258, 6.542], [0.683, 7.931, 6.194], [0.767, 7.976, 7.825], [6.312, 3.23, 13.356], [5.648, 7.048, 6.449], [1.409, 3.101, 6.608], [0.795, 6.746, 17.666], [6.904, 7.275, 5.397], [3.184, 1.013, 11.618], [6.748, 10.471, 11.988], [8.52, 2.298, 8.07], [3.55, 2.105, 12.703], [4.401, 0.226, 10.817], [2.857, 6.079, 7.914], [2.178, 10.397, 12.142], [2.016, 7.128, 16.601], [7.635, 3.556, 14.251], [7.827, 5.204, 14.032], [2.208, 8.984, 9.782], [10.346, 3.455, 6.349], [1.143, 9.414, 5.66], [2.328, 1.666, 10.347], [9.697, 9.21, 11.265], [4.306, 6.373, 5.793], [8.108, 4.556, 6.848], [7.948, 8.412, 7.481], [8.141, 2.042, 5.597], [9.607, 5.695, 11.348], [7.649, 2.592, 9.44], [7.014, 5.921, 11.362], [1.396, 5.616, 10.091], [3.858, 6.756, 11.974], [8.178, 8.204, 5.861], [6.032, 0.187, 10.58], [1.36, 10.481, 8.065], [1.685, 6.778, 5.667], [3.915, 1.556, 8.342], [6.223, 9.484, 9.466], [1.48, 9.453, 14.338], [8.206, 0.493, 6.15], [6.148, 6.028, 7.597], [0.577, 5.048, 11.39], [6.993, 0.261, 7.245], [2.763, 7.786, 12.613], [1.719, 8.998, 12.814], [1.627, 2.932, 8.194], [8.802, 3.104, 6.674], [10.036, 9.474, 9.688], [5.395, 8.51, 7.178], [6.852, 3.969, 9.1], [8.651, 2.522, 10.692], [3.814, 6.586, 10.352], [9.749, 0.4, 6.665], [2.838, 5.842, 6.32], [2.966, 2.586, 9.06], [8.32, 6.426, 10.69], [8.5, 8.065, 11.16], [6.639, 9.308, 7.914], [1.596, 1.596, 5.974], [1.335, 3.335, 15.883], [2.412, 4.269, 6.035], [5.213, 7.188, 12.676], [6.485, 1.528, 9.823], [9.667, 7.594, 5.671], [8.064, 9.692, 5.156], [2.89, 5.587, 9.464], [0.899, 9.18, 8.916], [7.376, 5.182, 8.166], [8.346, 6.136, 9.075], [1.165, 5.409, 12.84], [3.484, 4.048, 9.571], [4.351, 6.611, 21.623], [4.021, 8.361, 23.434], [2.872, 10.111, 23.008], [6.83, 4.861, 23.388], [5.979, 6.333, 17.656], [9.274, 8.364, 23.431], [6.872, 10.115, 21.428], [2.026, 3.389, 17.38], [0.208, 1.362, 21.901], [0.534, 8.568, 19.798], [5.465, 4.861, 21.909], [5.837, 8.28, 19.801], [2.875, 3.111, 23.005], [1.577, 4.867, 23.384], [2.819, 1.592, 19.407], [6.878, 6.605, 21.426], [0.822, 1.787, 15.655], [6.592, 10.049, 19.082], [4.348, 3.111, 21.615], [4.347, 10.114, 21.623], [9.599, 6.615, 21.618], [1.576, 1.362, 23.374], [9.273, 4.867, 23.434], [2.462, 9.862, 19.528], [1.302, 10.359, 17.974], [8.128, 6.612, 23.011], [5.463, 1.364, 21.913], [9.271, 1.357, 23.429], [8.126, 3.112, 23.016], [2.975, 4.771, 19.497], [1.623, 3.115, 21.422], [1.213, 2.974, 19.231], [6.716, 5.744, 15.771], [6.878, 3.112, 21.43], [6.669, 9.736, 17.096], [9.599, 3.116, 21.626], [0.254, 1.258, 19.842], [9.85, 9.998, 18.792], [9.593, 10.112, 21.613], [6.832, 8.361, 23.38], [1.951, 6.492, 19.415], [1.623, 10.109, 21.421], [1.627, 6.611, 21.421], [4.229, 1.516, 18.101], [7.098, 6.702, 19.36], [4.017, 1.366, 23.434], [8.222, 8.506, 16.257], [2.875, 6.61, 23.009], [4.338, 10.057, 18.5], [1.786, 10.488, 15.994], [4.501, 4.928, 18.226], [8.679, 6.47, 16.547], [5.01, 3.233, 17.408], [9.585, 9.994, 16.778], [0.214, 4.866, 21.907], [0.413, 4.946, 19.654], [1.58, 8.364, 23.378], [3.53, 0.945, 16.194], [8.299, 8.422, 18.801], [8.126, 10.111, 23.01], [6.829, 1.366, 23.389], [9.858, 5.134, 17.71], [3.249, 6.352, 17.374], [4.019, 4.857, 23.428], [0.212, 8.365, 21.903], [5.461, 8.363, 21.909], [3.127, 8.03, 19.575], [5.748, 1.412, 19.564], [5.722, 5.028, 19.797], [8.266, 0.705, 18.966], [8.837, 8.402, 14.444], [2.569, 8.634, 16.605], [3.354, 10.326, 9.011], [6.466, 7.673, 15.371], [9.541, 0.216, 11.813], [8.295, 5.169, 18.917], [7.008, 8.316, 13.038], [9.893, 3.117, 18.123], [8.702, 2.39, 13.949], [7.392, 3.577, 15.892], [4.803, 8.346, 17.015], [8.063, 1.449, 12.324], [1.679, 6.596, 15.169], [0.345, 8.456, 12.129], [7.728, 2.924, 19.362], [5.885, 5.14, 12.672], [4.588, 2.77, 14.852], [3.121, 5.588, 14.412], [-0.011, 1.795, 10.848], [4.944, 5.159, 15.151], [3.755, 5.188, 12.555], [2.323, 3.678, 12.709], [0.037, 4.342, 15.862], [9.124, 1.85, 16.212], [10.07, 6.332, 14.168], [2.448, 3.713, 14.76]]}, "run_times": ["melt and quench of 2 cells with the learned potential PET-MAD, 64 runs (168 atoms): 3,122 to 6,261 s each on 4 vCPUs (AMD EPYC, Intel Xeon).", "r²SCAN relaxation, 127 runs (168 atoms): 114 to 1,164 s each on 16 vCPUs (AMD EPYC, Intel Xeon).", "HSE06 single point, 4 runs (168 atoms): 612 to 856 s each on 16 vCPUs (AMD EPYC, Intel Xeon)."]}